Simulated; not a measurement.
{"formula": "BiCuO2", "space_group": "P2_1/m", "property": "point defect", "of": {"defect": "Sn on Bi's site"}, "method": {"name": "HSE06 supercell at one k-point, with the atoms held where r²SCAN+rVV10 left them after a search in PBEsol, and corrected for its size", "program": "VASP 6.6.1, with our DFT code for the band gap and the permittivities, and pydefect 0.10.1 for the correction"}, "notes": ["Charges from +1 to −1 were calculated, in a supercell of 64 atoms whose images lie 9.7 Å apart. There, at one mean-value k-point, away from Γ, VASP relaxed eight defect structures with PBEsol, and then, with r²SCAN+rVV10, the best at each charge that the defect held. A relaxation stops, often at its first step in the second functional, once it is predicted to gain under 4 meV more in the first or 8 meV in the second, and that gain is counted. One that runs out of steps may have up to 50 meV left. The size correction (after Kumagai and Oba) uses a static permittivity of 7 to 37 by axis.", "Only the nearest neighbours are listed, so longer bonds may be left out.", "The remaining notes are on the crystal's structure and ground state.", "r²SCAN binds monovalent Cu in oxides too weakly against divalent Cu and the metal, by about 0.1 eV for each Cu atom in our test against measurement. So it makes Cu₂O unstable against CuO and Cu, though the real one is stable.", "r²SCAN+rVV10 puts Cu's and Ag's filled d levels too high, so such a compound's gap is typically 0.8 to 1.5 eV too narrow, and can close."], "caution": "Some of these results are doubtful; see the notes after them.", "structure": {"cell": {"a": 6.019, "b": 3.559, "c": 6.624, "beta": 117.71}, "sites": [["Bi", "2e", 0.0864, 0.25, 0.2723], ["Cu", "2e", 0.4667, 0.25, 0.8393], ["O", "2e", 0.1248, 0.25, 0.6964], ["O", "2e", 0.7994, 0.25, 0.9205]], "relaxed_in": "r²SCAN+rVV10", "starting_structure": "a calculated one from the Materials Project"}, "values": {"host_band_gap_eV": 1.83, "stable_charges": [1, 0, -1], "transition_levels": [{"charges": "+1/0", "above_valence_band_eV": 1.22, "below_conduction_band_eV": 0.61}, {"charges": "0/-1", "above_valence_band_eV": 1.27, "below_conduction_band_eV": 0.56}]}, "ground_state": {"method": "r²SCAN+rVV10", "program": "our DFT code", "energy_above_hull_meV_per_atom": 63, "magnetic_order": "none"}, "notes_on_the_results": {"notes": ["VASP then ran HSE06 on four of the defect's structures and on the perfect cell, with the atoms held. Those are the states that were stable in r²SCAN or might become so, and the hybrid hasn't tested any other charge. The valence-band top is the perfect cell's highest level, moved by r²SCAN's step from its k-point to the true top, and the gap of 1.8 eV is HSE06's by our DFT code. These values leave out spin–orbit coupling, which narrows the ground state's gap by 0.07 eV.", "As the Fermi level rises through the gap, the defect's charge goes from +1 to 0, then −1. (+1/0) lies 1.22 eV above the valence-band top and 0.61 eV below the conduction-band bottom. (0/−1) lies 1.27 eV above the valence-band top and 0.56 eV below the conduction-band bottom.", "Counting from the valence-band top, the study from r²SCAN+rVV10's energies, in the same gap, has (+1/0) at 1.13 eV; (0/−1) at 1.20 eV.", "At a charge of −1, it has 5 O at 2.18 to 2.50 Å, where Bi had 5 O at 2.16 to 2.47 Å. At a charge of 0, with one unpaired electron and 39% of the atoms' spin on one Sn, it has 5 O at 2.08 to 2.28 Å, where Bi had 5 O at 2.16 to 2.47 Å. At a charge of +1, it has 6 O at 2.05 to 2.27 Å, where Bi had 5 O at 2.16 to 2.47 Å, and lies 0.4 Å off the site.", "The charge 0 is stable by only 0.03 eV, which is within this method's error, so it may not be stable at all.", "The remaining notes are on the crystal's structure and ground state.", "Learned potentials relaxed some other structures of this formula and put them higher, and DFT didn't calculate them, so one may still be lower."], "on_the_method": {"known_error": "Twenty donors' levels were 0.13 eV from measured ones on average, but the eight deeper than 0.1 eV were 0.3 off and the worst 1.2."}}, "run_times": {"this_property": ["Our DFT code, r²SCAN single point, 2 runs (8 atoms): 7 s (80 k-points) and 12 s (288 k-points) on 4 vCPUs (AMD EPYC).", "Our DFT code, r²SCAN single point with band energies, 3 runs (8 atoms, 80 k-points): from 9 s (bands at 42 k-points) to 17 s (bands at 153 k-points) on 4 vCPUs (AMD EPYC), summing to 35 s.", "Our DFT code, HSE06 single point with band energies (8 atoms, 128 k-points, bands at 2 k-points): 60 s on 16 vCPUs (AMD EPYC).", "Our DFT code, r²SCAN single point with band energies (8 atoms, 150 k-points, bands at 4 k-points): 9 s on 4 vCPUs (AMD EPYC).", "Our DFT code, r²SCAN DFPT Γ-point phonons, permittivity and Born charges with their ground state (8 atoms, 180 k-points, further k-points of its own for the field's response): 44 s on 16 vCPUs (AMD EPYC).", "pydefect, finite-size charge corrections, 18 runs: 2 to 5 s each on 4 vCPUs, summing to 48 s.", "Its runs, timed or not, include those on the perfect crystal, and the semilocal search for the defect's structures."]}}